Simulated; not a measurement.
{"formula": "Mg2FeH6", "space_group": "Fm-3m", "property": "large polarons", "method": {"name": "r²SCAN, by Fröhlich's model and Feynman's solution of it, from the band masses, the Born charges and the vibrations at Γ", "program": "dft", "known_error": "In our tests on six simple semiconductors and halides, the electrons' coupling lay within 20% of the value that follows from measurements in five (listed by Devreese, arXiv:cond-mat/0004497) and was half of it in CuCl (whose measured phonon we took from memory), and holes, edges of d or f bands and compounds of Pb, Bi or Po weren't tested."}, "notes": ["Masses are in electron masses, at the polar phonons' energy from each band edge, and α is the Fröhlich coupling. The model leaves out short-range forces, which can trap a carrier whatever its α.", "The remaining notes are on the crystal's structure and ground state.", "The gap in r²SCAN is typically 20 to 30% too narrow, by our tests."], "structure": {"cell": {"a": 6.359}, "sites": [["Mg", "8c", 0.25, 0.25, 0.25], ["Fe", "4a", 0, 0, 0], ["H", "24e", 0.243, 0, 0]], "relaxed_in": "r²SCAN", "starting_structure": "a measured one, of the deuterated compound, from the Crystallography Open Database"}, "values": {"electron_frohlich_coupling": 2.38, "electron_polaron_binding_meV": 130, "electron_polaron_mass_m_e": 1.6, "hole_frohlich_coupling": null, "hole_polaron_binding_meV": null, "hole_polaron_mass_m_e": null, "mean_longitudinal_polar_phonon_meV": 53}, "ground_state": {"method": "r²SCAN", "program": "dft", "energy_above_hull_meV_per_atom": 0, "magnetic_order": "none"}, "notes_on_the_results": {"notes": ["ε∞ is 4.81 and ε₀ is 16.2, and 1/ε∞ − 1/ε₀, as a mean over directions, is 0.146. The longitudinal polar modes that screen most lie at about 47 meV.", "Electrons, at X: the conductivity mass is 0.92, and α uses ⟨√m⟩² = 0.99. Summed over the polar modes, α is 2.38, and with a mean phonon of 53 meV the length √(ħ/2mω) is 8.6 Å. The polaron is bound by 130 meV, and its mass is 1.6. With the band's anisotropy, the coupling is taken to add to the polaron's mass as α = 2.63 would in a round band. By direction and band, the masses run from about 0.68 to 2.4 or more, so one mass stands for them only roughly.", "Holes, at W: their bands are flat in some direction, so they have no mass, and the model doesn't apply."]}, "run_times": {"this_property": ["r²SCAN DFPT Γ-point phonons, permittivity and Born charges with their ground state (9 atoms, 6×6×6 k-mesh, further k-points of its own for the field's response): 19 s on 4 vCPUs (AMD EPYC).", "r²SCAN single point with band energies, 4 runs (9 atoms, 5×5×5 k-mesh): from 2 s (bands at 56 k-points) to 4 s (bands at 10 k-points) on 4 vCPUs (AMD EPYC), summing to 13 s.", "Together these used 2.1 vCPU-minutes."]}}